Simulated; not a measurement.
{"formula": "Mn3CoAs4", "space_group": "P2/m", "property": "Bader charges", "method": {"name": "r²SCAN, with Bader's analysis of the density", "program": "our DFT code", "known_error": "In our tests on over 100 crystals, our DFT code's and VASP's mean charges of an element differed by 0.01 e in the median, and by about 0.3 e at most, in perchlorates, where our DFT code's match a calculation with all the electrons."}, "notes": ["Sites are numbered by element in the order of the structure's list, and are given only where an element's atoms differ by 0.05 e or more.", "A Bader charge is not an oxidation state: in a salt it's usually smaller, and in an alloy it also counts how the atoms share the space.", "Our own script averages the atoms' charges, and gives any maximum of the density on a bond between two like atoms of a non-metal or metalloid to those atoms.", "Electrons between the atoms, as in an electride, count as an atom's unless the density has a maximum there.", "The remaining notes are on the crystal's structure and ground state.", "r²SCAN puts the magnetic metals Cr, Fe and Co too low in energy beside many of their compounds, so one that has been made can seem unstable, most of all where that element is among its competing phases.", "r²SCAN can give a metal moments that are too large, or that the real one lacks, and can choose the wrong order.", "r²SCAN's large moments on Mn made several metals' volumes over 5% too large in our tests."], "structure": {"cell": {"a": 5.51, "b": 3.734, "c": 6.432, "beta": 90}, "sites": [["Mn", "1a", 0, 0, 0], ["Mn", "1d", 0.5, 0, 0], ["Mn", "1f", 0, 0.5, 0.5], ["Co", "1h", 0.5, 0.5, 0.5], ["As", "2m", 0.2722, 0, 0.3418], ["As", "2n", 0.2598, 0.5, 0.828]], "relaxed_in": "r²SCAN", "starting_structure": "a calculated one from the Open Quantum Materials Database"}, "values": {"mean_charges_e": {"Mn": 0.88, "Co": 0.29, "As": -0.73}, "charges_of_unlike_sites_e": {"Mn1": 0.88, "Mn2": 0.83, "Mn3": 0.93, "As1": -0.68, "As2": -0.78}, "mean_basin_volumes_Å3": {"Mn": 11.4, "Co": 11.6, "As": 21.6}}, "ground_state": {"method": "r²SCAN", "program": "our DFT code", "energy_above_hull_meV_per_atom": 33, "magnetic_order": "ferromagnetic"}, "notes_on_the_results": {"notes": ["The remaining notes are on the crystal's structure and ground state.", "The crystal's relaxation began in space group Pm with 8 atoms in the primitive cell, and ended within 0.03 Å of the higher symmetry of space group P2/m."]}, "run_times": {"this_property": ["Our DFT code, r²SCAN single point with Bader charges (8 atoms, 640 k-points, spin-polarised): 83 s on 16 vCPUs (AMD EPYC)."]}}